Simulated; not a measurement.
{"formula": "Sr2CoReO6", "space_group": "P2_1/c", "property": "effective masses", "method": {"name": "r²SCAN+U without spin–orbit coupling or phonons, as the bare bands' conductivity masses, averaged over each edge's carriers at 300 K", "program": "The DFT code and BoltzTraP2 26.3.1", "known_error": "We have no test on magnets, whose masses depend strongly on the functional and the U."}, "notes": ["A carrier's mass is the harmonic mean over directions.", "The distance to the next band is the least at one k-point, among the states within 0.1 eV of the edge.", "A density-of-states mass is that of one band with both spins which would hold as many carriers.", "Spin–orbit coupling on its heavy atoms can change the masses markedly.", "The moments are held in their order, which a real crystal may have lost at 300 K. Another order, even of nearly the same energy, can halve or double a heavy mass.", "These masses can depend strongly on the U, and with the same U two codes differed by a quarter in one of our tests. Real carriers in such a crystal may hop as small polarons, which are left out.", "Coordinates of k are in the reciprocal axes of the conventional cell.", "The remaining notes are on the crystal's structure and ground state.", "The ground state's two gaps alone don't show whether spin–orbit coupling has inverted the bands.", "The magnetic orders were compared without spin–orbit coupling, which is strong on Re, and can change which is lowest.", "r²SCAN+U can choose the wrong magnetic order, or give one to a crystal that really has none."], "caution": "Some of these results are doubtful; see the notes after them.", "values": {"electron_mass_mₑ": 2.5, "electron_masses_by_direction_mₑ": {"along b": 1.9, "at 8° from a": 1.9, "at 8° from the normal to the ab plane": 6.9}, "electron_density_of_states_mass_mₑ": 6.0, "effective_density_of_conduction_states_at_300_K_per_cm3": 3.7e+20, "conduction_bottom_at": "near k = (0.07, 0.35, 0.22)", "distance_to_the_next_conduction_band_of_its_spin_eV": 0.0, "distance_to_the_conduction_bottom_of_the_other_spin_eV": 0.33, "hole_mass_mₑ": 1.8, "hole_masses_by_direction_mₑ": {"along b": 1.1, "at 17° from a": 1.7, "at 17° from the normal to the ab plane": 4.3}, "hole_density_of_states_mass_mₑ": 3.4, "effective_density_of_valence_states_at_300_K_per_cm3": 1.6e+20, "valence_top_at": "near k = (0, 0.42, 0)", "distance_to_the_next_valence_band_of_its_spin_eV": 0.0, "distance_to_the_valence_top_of_the_other_spin_eV": 1.73}, "structure": {"cell": {"a": 5.581, "b": 5.583, "c": 9.678, "beta": 124.88}, "sites": [["Sr", "4e", 0.2535, 0.0179, 0.7504], ["Co", "2a", 0, 0, 0], ["Re", "2d", 0.5, 0, 0.5], ["O", "4e", 0.2118, 0.0056, 0.2603], ["O", "4e", 0.2608, 0.7129, 0.0218], ["O", "4e", 0.3105, 0.2316, 0.0257]], "relaxed_in": "r²SCAN+U (U = 2.3 eV on Co)", "starting_structure": "a calculated one from the Materials Project"}, "ground_state": {"method": "r²SCAN+U", "program": "dft", "energy_above_hull_meV_per_atom": 0, "magnetic_order": "ferrimagnetic"}, "notes_on_the_results": {"notes": ["HSE06 puts the conduction bottom at Γ, so the electrons' masses may differ from these.", "HSE06 puts the valence top at Γ, so the holes' masses may differ from these.", "The gap of these bands, 0.13 eV, is well under HSE06's, 1.03, but HSE06 can overstate the gaps of such compounds, so either may be the nearer.", "The real crystal may be a metal, without these band edges.", "The remaining notes are on the crystal's structure and ground state.", "The lowest calculated mixture of competing phases rests on the fitted energy of Co, with which that metal's compounds are usually off by 0.1 eV for each of its atoms, and seldom by over 0.3. Alloys and other metal-rich compounds of Co are left out in r²SCAN+U, and one of them might lower the mixture.", "The crystal has moments on Re, which has no U, and in our tests on such compounds so narrow a gap in r²SCAN+U was typically a seventh of HSE06's."]}, "run_times": {"this_property": ["r²SCAN+U single point with band energies, 7 runs (20 atoms, 200 k-points, spin-polarised): from 24 s (bands at 2 k-points) to 64 s (bands at 67 k-points) on 16 vCPUs (AMD EPYC), summing to 5.9 min.", "BoltzTraP2, band interpolation and Boltzmann transport (20 atoms, 8 bands, 719 irreducible k-points): 38 s on 4 vCPUs (AMD EPYC).", "Together these used 97 vCPU-minutes."]}}